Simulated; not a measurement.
{"formula": "Cs4(SH)2Se", "space_group": "I4/mmm", "property": "Bader charges", "method": {"name": "r²SCAN+rVV10, with Bader's analysis of the density", "program": "our DFT code", "known_error": "In our tests on over 100 crystals, our DFT code's and VASP's mean charges of an element differed by 0.01 e in the median, and by about 0.3 e at most, in perchlorates, where our DFT code's match a calculation with all the electrons."}, "notes": ["A Bader charge is not an oxidation state: in a salt it's usually smaller, and in an alloy it also counts how the atoms share the space.", "Our own script averages the atoms' charges, and gives any maximum of the density on a bond between two like atoms of a non-metal or metalloid to those atoms.", "The remaining notes are on the crystal's structure and ground state.", "The gap in r²SCAN+rVV10 is typically 20 to 30% too narrow, by our tests."], "values": {"mean_charges_e": {"Cs": 0.78, "H": -0.04, "Se": -1.43, "S": -0.8}, "mean_basin_volumes_Å3": {"Cs": 38.2, "H": 5.8, "Se": 49.0, "S": 34.5}}, "structure": {"cell": {"a": 6.15, "c": 15.888}, "sites": [["Cs", "8g", 0, 0.5, 0.1301], ["H", "4e", 0, 0, 0.1753], ["Se", "2a", 0, 0, 0], ["S", "4e", 0, 0, 0.2612]], "relaxed_in": "r²SCAN+rVV10", "starting_structure": "a calculated one from the Alexandria database"}, "ground_state": {"method": "r²SCAN+rVV10", "program": "our DFT code", "energy_above_hull_meV_per_atom": 29, "magnetic_order": "none"}, "notes_on_the_results": {"notes": ["The basins leave out 6% of the cell, where the density is under 0.001 electrons per bohr³."]}, "run_times": {"this_property": ["Our DFT code, r²SCAN+rVV10 single point with Bader charges (9 atoms, 147 k-points): 27 s on 4 vCPUs (Intel Xeon)."]}}